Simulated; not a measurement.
{"formula": "TaNb14W", "space_group": "Cmmm", "property": "plasma frequency and Fermi velocity", "method": {"name": "r²SCAN", "program": "The DFT code and BoltzTraP2 26.3.1", "known_error": "In our tests on 28 metals, its plasma frequencies missed the measured ones by 13% in the median and were mostly too high, most of all in the magnets Fe and FeSn, at 1.7 and 2.6 times the measured."}, "notes": ["The sums over the Fermi surface are at 300 K, without spin–orbit coupling. The plasma frequency is Drude's, unscreened. All electrons are taken to have one mean free path λ, which isn't calculated. Correlations that make electrons heavier are left out."], "caution": "Some of these results are doubtful; see the notes after them.", "structure": {"cell": {"a": 6.581, "b": 9.306, "c": 9.333}, "sites": [["Ta", "2a", 0, 0, 0], ["Nb", "2c", 0.5, 0, 0.5], ["Nb", "2d", 0, 0, 0.5], ["Nb", "4e", 0.25, 0.25, 0], ["Nb", "4f", 0.25, 0.25, 0.5], ["Nb", "8n", 0, 0.2484, 0.2486], ["Nb", "8o", 0.2541, 0, 0.2459], ["W", "2b", 0.5, 0, 0]], "relaxed_in": "r²SCAN", "starting_structure": "a calculated one from the Alexandria database"}, "values": {"plasma_frequency_eV": 7.09, "rms_fermi_velocity_1e5_m_per_s": 5.18, "resistivity_times_mean_free_path_1e-16_ohm_m2": 5.47, "lowest_plasma_frequency_eV": 6.59, "highest_plasma_frequency_eV": 8.0, "resistivity_times_mean_free_path_along_best_axis_1e-16_ohm_m2": 4.33, "resistivity_times_mean_free_path_along_worst_axis_1e-16_ohm_m2": 6.43}, "ground_state": {"method": "r²SCAN", "program": "dft", "energy_above_hull_meV_per_atom": 12, "magnetic_order": "none"}, "notes_on_the_results": {"notes": ["The plasma frequency is 8.00 eV along a, 6.59 along c and 6.59 along b, with a root mean square of 7.09. On their own k-mesh, these sums have 1.28 states per eV and atom at the Fermi level.", "The resistivity times λ is 4.33 × 10⁻¹⁶ Ω m² along a, 6.18 along b and 6.43 along c, with a harmonic mean of 5.47.", "A check of the slopes at some points suggests that the interpolation makes the plasma frequency about 5% too low."]}, "run_times": {"this_property": ["r²SCAN single point with band energies, 37 runs (16 atoms, 144 k-points): from 12 s (bands at 55 k-points) to 75 s (bands at 856 k-points) on 16 vCPUs, summing to 29 min.", "BoltzTraP2, band interpolation and Boltzmann transport, 5 runs (16 atoms, 18 bands): from 8 s (55 irreducible k-points) to 38 s (2,316 irreducible k-points) on 4 vCPUs (Intel Xeon), summing to 77 s.", "BoltzTraP2, band interpolation and Boltzmann transport, 2 runs (16 atoms, 18 bands): 3.0 min (6,308 irreducible k-points) and 11 min (12,844 irreducible k-points) on 32 vCPUs.", "Together these used 16 vCPU-hours."]}}